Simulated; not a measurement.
{"formula": "Ti2GeC", "space_group": "P6_3/mmc", "property": "a first look at the mean thermal expansion and, from orthorhombic up, each axis's", "method": {"name": "quasi-harmonic phonons in a learned potential, starting from the crystal as relaxed in r²SCAN", "program": "the learned potential PET-OMat", "settings": {"potential": "PET-OMat"}, "run_in": "PET-OMat", "by_quantity": ["bulk modulus: PET-OMat, Reuss's bound at 300 K, on a structure that the potential relaxed and DFT didn't", "Grüneisen parameter: PET-OMat, quasi-harmonic to first order, on a structure that the potential relaxed and DFT didn't, at 300 K", "heat capacity: PET-OMat, quasi-harmonic to first order, at constant pressure, on a structure that the potential relaxed and DFT didn't, at 300 K", "linear thermal expansion: PET-OMat, quasi-harmonic to first order, on a structure that the potential relaxed and DFT didn't, at 300 K; a mean over directions", "mean linear thermal expansion: PET-OMat, quasi-harmonic to first order, on a structure that the potential relaxed and DFT didn't; a mean over directions"], "in_general": "The potential, not DFT, relaxes the crystal, whose phonons are calculated with it pulled and pushed. Grüneisen's relation gives the expansion, at the volume of 0 K. A potential's phonons can change erratically with strain. Which axis expands most is often wrong. The potential gives the forces and stresses. Our own scripts relax the crystal and take its compliance and force constants by finite differences, phonopy interpolates those, and the scripts sum over the modes.", "caveats": ["This first-order formula was chosen here over the full quasi-harmonic one because it matched measured expansions better, and this crystal may have been among those compared."]}, "values": {"mean_linear_thermal_expansion_at_300_K_by_a_learned_potential_in_10⁻⁶/K": 9.3, "mean_linear_thermal_expansion_from_300_to_1000_K_by_a_learned_potential_in_10⁻⁶/K": 10.5, "mean_Grüneisen_parameter_at_300_K_by_a_learned_potential": 1.67, "thermal_pressure_coefficient_at_300_K_by_a_learned_potential_in_MPa/K": 4.12, "Reuss_bulk_modulus_at_300_K_by_a_learned_potential_in_GPa": "144.4 (and 153.6 at 0 K without vibrations)", "heat_capacity_at_constant_pressure_at_300_K_by_a_learned_potential_in_J/(K·mol_of_atoms)": 20.4, "thermal_expansion_along_a_at_300_K_by_a_learned_potential_in_10⁻⁶/K": 10.5, "thermal_expansion_along_b_at_300_K_by_a_learned_potential_in_10⁻⁶/K": 10.5, "thermal_expansion_along_c_at_300_K_by_a_learned_potential_in_10⁻⁶/K": 6.8}, "structure": {"cell": {"a": 3.084, "c": 12.912}, "sites": [["Ti", "4f", "1/3", "2/3", 0.5893], ["Ge", "2c", "1/3", "2/3", 0.25], ["C", "2a", 0, 0, 0]], "relaxed_in": "r²SCAN", "starting_structure": "a calculated one from the Materials Project"}, "notes_on_the_results": {"notes": ["Thermal expansion, quasi-harmonic to first order, in the learned potential PET-OMat, which learned PBE. The potential itself relaxed the crystal, to 13.44 Å³ per atom, and every value here is for that structure, which DFT didn't relax. The phonons are on a dense mesh, with the crystal pulled and pushed a little. The axes are those of its cell in P6_3/mmc, with a = 3.10 and c = 12.94 Å. The values along them are very unsure: the length of our pulls alone can part two equivalent directions by 10 × 10⁻⁶/K, as it did when hcp Zr was treated as orthorhombic. It leaves out electrons, spins, defects, melting and other changes of phase, and any anharmonicity beyond the modes' shift with strain.", "At 300 K the mean linear coefficient is 9.3 × 10⁻⁶/K: 10.5 across c and 6.8 along c. The mean coefficient is 4.5 at 100 K, 7.8 at 200 K, 10.0 at 400 K, 10.3 at 500 K, 10.7 at 700 K, 10.9 at 1000 K and 11.0 at 1300 K, and averages 10.5 from 300 to 1000 K. The modes and the stiffness are kept as at 0 K, so a real crystal's coefficient usually rises further when hot.", "At 300 K the coefficient is the mean Grüneisen parameter, 1.67, times the heat capacity, 2.47 J/(K cm³), over three times the bulk modulus, 148.3 GPa by Reuss's bound, all at the volume that zero-point motion gives at 0 K. The first two multiply to the thermal pressure coefficient, by which the pressure rises at fixed volume: 4.12 MPa/K.", "The lowest third of the modes, at 143 cm⁻¹ on average and with 68% of their kinetic energy on Ge, have a Grüneisen parameter of 1.80, and add 4.0 × 10⁻⁶/K to the mean coefficient. For the middle third (269 cm⁻¹, 91% on Ti) those are 1.73 and 3.5, and for the highest (538 cm⁻¹, 70% on C) 1.36 and 1.8.", "If the cell were held, the thermal pressure would grow by 4.37 across c and 3.60 along c, in MPa/K. The compliances that turn that into strain, at the volume of 0 K, are S₁₁ + S₁₂ = 3.04, S₁₃ = −0.79 and S₃₃ = 3.80 per TPa.", "Zero-point motion changes the static crystal's volume by +0.69%, and warming to 300 K by a further +0.50%. That takes the bulk modulus from the static crystal's 153.6 GPa to 144.4. The heat capacity at 300 K is 20.1 J/(K·mol of atoms) at constant volume, and 20.4 at constant pressure."], "on_the_method": {"caveats": ["The phonons are on a dense mesh, with the crystal pulled and pushed a little. The axes are those of its cell in P6_3/mmc, with a = 3.10 and c = 12.94 Å. The values along them are very unsure: the length of our pulls alone can part two equivalent directions by 10 × 10⁻⁶/K, as it did when hcp Zr was treated as orthorhombic. It leaves out electrons, spins, defects, melting and other changes of phase, and any anharmonicity beyond the modes' shift with strain."]}}, "run_times": {"this_calculation": ["The learned potential PET-OMat, relaxation (8 atoms): 11 s on 4 vCPUs (AMD EPYC).", "The learned potential PET-OMat, relaxation, and quasi-harmonic phonons in supercells (8-atom unit cell): 91 s on 4 vCPUs (AMD EPYC).", "Together these used 6.8 vCPU-minutes."]}}